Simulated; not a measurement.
{"formula": "La2Pt4InGa3", "space_group": "P-4m2", "property": "electric field gradients and quadrupole couplings", "method": {"name": "r²SCAN", "program": "dft", "known_error": "These runs use's own PAW data, which differ from the ground state's."}, "notes": ["The gradients are for atoms at rest. Vzz is the tensor's principal value of largest size. A coupling is the size of eQVzz/h, for the isotope's tabulated quadrupole moment Q (Stone, IAEA, INDC(NDS)-0833, 2021). A site's number counts its element's sites in the structure's order.", "Spin–orbit coupling is left out, which can move the gradients at and beside Pt and In. In our tests it moved some heavy elements' by next to nothing, and Bi's in Bi₂Se₃ by over half."], "caution": "Some of these results are doubtful; see the notes after them.", "values": {"sites": {"La": {"Vzz_1e21_V_per_m2": 6.48, "asymmetry": 0.04, "isotope": "139La", "quadrupole_coupling_size_MHz": 32.3, "highest_NQR_line_MHz": 6.92}, "Pt1": {"Vzz_1e21_V_per_m2": 9.73, "asymmetry": 0.0, "Vzz_axis": "along c"}, "Pt2": {"Vzz_1e21_V_per_m2": 9.45, "asymmetry": 0.0, "Vzz_axis": "along c"}, "Pt3": {"Vzz_1e21_V_per_m2": -6.4, "asymmetry": 0.15, "Vzz_axis": "along c (towards a neighbouring Ga)"}, "In": {"Vzz_1e21_V_per_m2": -5.83, "asymmetry": 0.0, "isotope": "115In", "quadrupole_coupling_size_MHz": 109, "highest_NQR_line_MHz": 18.1}, "Ga1": {"Vzz_1e21_V_per_m2": -2.58, "asymmetry": 0.0, "isotope": "69Ga", "quadrupole_coupling_size_MHz": 10.7, "highest_NQR_line_MHz": 5.34}, "Ga2": {"Vzz_1e21_V_per_m2": -3.66, "asymmetry": 0.03, "isotope": "69Ga", "quadrupole_coupling_size_MHz": 15.1, "highest_NQR_line_MHz": 7.58}}}, "structure": {"cell": {"a": 4.371, "c": 10.622}, "sites": [["La", "2g", 0, 0.5, 0.2434], ["Pt", "1a", 0, 0, 0], ["Pt", "1b", 0.5, 0.5, 0], ["Pt", "2g", 0, 0.5, 0.6453], ["In", "1c", 0.5, 0.5, 0.5], ["Ga", "1d", 0, 0, 0.5], ["Ga", "2g", 0, 0.5, 0.8787]], "relaxed_in": "r²SCAN", "starting_structure": "a calculated one from the Alexandria database"}, "ground_state": {"method": "r²SCAN", "program": "dft", "energy_above_hull_meV_per_atom": 13, "magnetic_order": "none"}, "notes_on_the_results": {"notes": ["By Löwdin's projections in the DFT code, Pt1's d orbitals hold 9.01 electrons, and dxy + dx²−y² − (dxz + dyz)/2 − dz² is −0.04, with z along the axis of Vzz; Pt2's d orbitals hold 9.01 electrons, and dxy + dx²−y² − (dxz + dyz)/2 − dz² is −0.04, with z along the axis of Vzz; Pt3's d orbitals hold 9.03 electrons, and dxy + dx²−y² − (dxz + dyz)/2 − dz² is +0.01, with z along the axis of Vzz. These counts move charge from anions to cations, so they compare only between sites with like neighbours, and to about 0.03 electron. A positive imbalance makes Vzz more positive, but uneven p orbitals, which aren't counted, often outweigh it.", "The gradient at Pt1, Pt2 and Pt3 is what is left of large parts that cancel.", "At La, In, Ga1 and Ga2, a coarser mesh of k-points may change the gradient by up to a quarter, or by 0.04 × 10²¹ V/m² where it is small.", "We haven't compared a gradient at Pt1, Pt2 and Pt3 with measurement, so the known error doesn't cover it."]}, "run_times": {"this_property": ["r²SCAN single point with electric field gradients (10 atoms, 1,960 k-points): 3.1 min on 4 vCPUs (Intel Xeon).", "r²SCAN single point with electric field gradients on a coarser k-mesh as a check (10 atoms, 968 k-points): 2.3 min on 4 vCPUs (Intel Xeon).", "r²SCAN single point (10 atoms, 432 k-points): 40 s on 4 vCPUs (AMD EPYC).", "Together these used 24 vCPU-minutes."]}}